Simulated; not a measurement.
{"material": "amorphous SiO₂/largely crystalline HfO₂ with an oxide layer of 50% Mo and 50% Ta", "family": "dipole layers between amorphous silica and largely crystalline hafnia", "design": {"dopant": "Mo", "codopant": "Ta", "share": 50}, "added_cations_1e14_per_cm2": {"Mo": 3.63, "Ta": 3.63}, "method": "Learned potentials made this structure. NEP89 quenched the two films, and PET-MAD relaxed them, and then, with every mass set to 25 u, melted the middle of the stack at 5000 K, held it at 3200 K for 4.5 ps, cooled it to 1400 K in 9 ps and then to 100 K, and relaxed it. r²SCAN at 500 eV (PAW, Γ point, dipole correction) then relaxed it for up to 12 steps, towards 0.12 eV/Å. Atoms tagged 0 stayed where the potentials put them, and those tagged 2 moved as one body. The undoped stacks' and crystalline oxides' values were calculated beforehand in the DFT code, with the same PAW files. A threshold shift is the vacuum step of a blank, which is the same stack with a layer of HfO₂, less this stack's.", "check_against_measurements": "This method missed its check: for six elements, differences between mean shifts were 0.32 V off, where 0.25 was allowed and predicting no change gives 0.44. That supports a large change's direction, and not its size. The other quantities are unchecked. No measured shift was compared for Mo.", "limits": "There is no silicon channel, gate metal or fixed charge, and the layer was put at the interface by hand. The potentials have no explicit long-range electrostatics. PET-MAD's energies favour large dipoles more than r²SCAN's do, so it probably exaggerates differences between layers. The slab's free faces can set its gap. The melt's height is fixed by an assumed volume for each oxide, which the added thickness mostly repeats.", "note": "This is one small glass. Its step scatters from glass to glass by 0.6 to 1.2 V, depending on the layer, so only the mean of many is a prediction. A state's shares are as the DFT code divides it among the atoms, and another division would give other shares.", "zero_of_the_shifts": "The blank only adds HfO₂ to HfO₂, which should shift nothing, yet its vacuum step lies 0.26 ± 0.05 V from that of the stack with no layer, for an unknown cause. So the zero of these shifts is unsure by about that much, and those from the blank were mostly more negative than the measured ones.", "threshold_shift_of_all_cells_V": {"mean": -0.344, "standard_error": 0.074, "cells": 125, "mean_from_the_stack_with_no_layer": -0.078}, "r2SCAN": {"vacuum_step_hafnia_less_silica_eV": -1.575, "slab_gap_eV": 3.125, "highest_filled_state_shares": {"O": 0.96, "Si": 0.0, "Hf": 0.04, "Ta": 0.0, "Mo": 0.0}, "lowest_empty_state_shares": {"O": 0.33, "Si": 0.0, "Hf": 0.01, "Ta": 0.08, "Mo": 0.58}, "threshold_shift_V": 0.082, "largest_force_left_eV_per_angstrom": 0.465, "dopants": {"Mo": {"effective_coordination_number": 3.9, "oxygen_bond_angstrom": 1.784, "share_of_its_oxygens_on_Si": 0.0, "share_of_its_oxygens_on_Hf": 0.31}, "Ta": {"effective_coordination_number": 5.45, "oxygen_bond_angstrom": 1.957, "share_of_its_oxygens_on_Si": 0.0, "share_of_its_oxygens_on_Hf": 0.63}}, "Si_O_Si_bridges": 48, "oxygens_on_one_Si": 0, "O_O_bonds": 0}, "HSE06_on_that_structure": {"vacuum_step_hafnia_less_silica_eV": -1.659, "slab_gap_eV": 4.22}, "structure_from_the_learned_potentials": {"cell_angstrom": [10.5, 10.5, 30.0], "elements": "O Si Si O O Si Si O O Si O O Si O O O O O Si O O O O O O O O O Si O O Si O O O Si Si O O O Si O O O Si O O Si O O Si Si Si O Si O O O O Si O O Si Si Si O Si Si O O O O Hf Hf O Hf Hf O O O Hf Hf O O O O O O O O O O Hf O O O Hf Hf Hf O O O O O O Hf O Hf O O O O O O O O O Hf Hf Hf O O O Hf O O O Hf O O Hf Hf Hf O O Hf O O Hf O O Hf O Hf O O O Ta O O O O O O O Ta Mo O O O O Ta Mo O O Ta O O O Mo O O Mo O", "tags": "100010111110100100110000101010101110111100001000010111000110101000100110121112112212122212122221121221112221121211222221211111121211212222111122111111111111111111111111111111", "positions_angstrom": [[10.289, 0.083, 9.813], [2.773, 7.508, 5.931], [5.548, 6.995, 6.735], [3.584, 1.217, 7.676], [2.582, 1.448, 10.031], [3.217, 6.475, 8.441], [10.358, 5.03, 10.454], [2.858, 2.894, 12.155], [4.398, 10.101, 9.809], [4.611, 9.814, 11.422], [8.234, 2.54, 9.046], [2.497, 7.604, 7.53], [2.44, 1.384, 11.653], [8.548, 8.969, 5.773], [0.393, 4.509, 6.51], [10.29, 9.006, 11.964], [6.854, 7.806, 7.247], [10.115, 5.268, 8.873], [3.941, 1.06, 9.225], [4.437, 8.22, 11.775], [9.142, 8.653, 8.343], [6.147, 5.694, 5.974], [2.276, 0.732, 5.544], [8.913, 0.657, 7.31], [1.357, 4.471, 10.74], [10.33, 0.14, 5.166], [0.913, 0.982, 12.028], [8.212, 4.478, 7.217], [10.215, 0.035, 11.453], [4.796, 1.503, 5.394], [9.186, 4.039, 10.982], [2.027, 4.667, 6.463], [3.085, 6.823, 9.977], [8.754, 0.434, 11.968], [5.141, 2.089, 9.611], [0.05, 9.358, 8.764], [5.309, 3.695, 9.397], [3.492, 0.247, 12.178], [6.102, 10.282, 11.862], [1.912, 7.674, 12.086], [6.69, 4.342, 6.674], [7.545, 0.778, 5.05], [4.416, 7.71, 5.779], [2.776, 3.269, 6.054], [7.329, 0.637, 11.243], [5.593, 3.934, 7.816], [2.401, 5.958, 5.496], [9.656, 5.201, 7.325], [9.346, 6.672, 6.714], [7.178, 2.241, 11.439], [8.824, 0.057, 5.778], [2.881, 4.278, 11.282], [0.553, 7.813, 11.227], [0.834, 8.264, 9.68], [1.202, 10.078, 5.871], [2.55, 5.073, 7.952], [4.798, 6.534, 8.095], [10.211, 6.441, 11.226], [3.938, 4.253, 10.038], [6.364, 1.635, 5.807], [6.611, 4.328, 10.14], [6.475, 1.238, 7.389], [7.852, 3.315, 10.44], [3.366, 1.736, 6.16], [7.773, 1.135, 8.372], [0.888, 9.844, 7.462], [3.299, 7.077, 11.551], [8.456, 7.984, 7.039], [6.737, 3.186, 5.562], [3.409, 5.56, 12.175], [7.422, 0.205, 9.655], [1.851, 8.677, 5.278], [4.587, 3.275, 20.814], [4.593, 2.183, 24.524], [2.6, 8.548, 17.256], [8.054, 3.203, 20.816], [1.105, 8.384, 20.807], [2.842, 1.035, 24.948], [9.86, 4.588, 21.233], [7.208, 5.547, 14.521], [2.84, 10.1, 23.421], [6.345, 10.099, 23.419], [6.372, 9.186, 18.035], [4.592, 3.436, 22.943], [8.271, 1.754, 19.242], [6.344, 8.726, 24.889], [9.843, 8.725, 24.901], [8.103, 8.688, 22.938], [2.84, 2.013, 21.112], [2.84, 6.287, 24.95], [6.377, 9.82, 21.143], [4.592, 0.711, 23.134], [9.84, 4.845, 23.425], [8.092, 5.964, 23.13], [6.343, 1.034, 24.948], [1.033, 1.853, 19.406], [8.114, 8.37, 20.838], [4.592, 7.434, 24.521], [2.792, 5.854, 19.491], [1.084, 8.688, 22.938], [8.095, 3.438, 22.941], [9.851, 9.807, 21.345], [6.344, 7.278, 20.871], [6.267, 2.028, 20.74], [1.091, 0.715, 23.132], [2.839, 4.847, 23.428], [4.591, 5.961, 23.135], [1.073, 3.273, 20.883], [6.352, 4.534, 21.287], [6.344, 3.476, 24.896], [1.12, 4.577, 19.366], [8.094, 0.714, 23.129], [8.389, 10.388, 16.794], [9.797, 7.273, 20.972], [1.091, 3.436, 22.945], [2.838, 8.727, 24.889], [6.342, 6.286, 24.948], [8.094, 2.181, 24.523], [6.342, 4.848, 23.425], [6.374, 5.804, 19.437], [4.593, 8.686, 22.938], [4.563, 7.406, 18.95], [2.925, 7.341, 20.977], [6.61, 0.5, 19.375], [1.62, 6.536, 15.367], [9.807, 2.071, 21.236], [8.158, 7.219, 18.933], [8.094, 7.434, 24.521], [1.081, 7.063, 19.243], [9.838, 3.473, 24.899], [9.919, 0.662, 19.824], [2.863, 4.828, 15.856], [1.089, 7.434, 24.522], [2.826, 4.567, 21.269], [9.839, 6.282, 24.95], [9.842, 10.096, 23.423], [9.842, 1.03, 24.95], [1.09, 5.962, 23.134], [4.592, 8.53, 20.742], [4.638, 4.769, 19.466], [7.503, 7.655, 16.044], [9.917, 5.779, 19.443], [2.842, 3.476, 24.9], [1.091, 2.181, 24.527], [2.861, 9.865, 21.245], [3.011, 5.597, 17.538], [6.223, 1.482, 17.542], [4.212, 1.595, 17.158], [3.877, 3.017, 16.076], [2.586, 0.842, 17.698], [6.325, 5.558, 17.342], [10.124, 8.192, 17.061], [4.386, 10.055, 19.254], [1.106, 9.897, 19.448], [4.177, 2.114, 19.069], [8.219, 8.604, 17.399], [9.9, 3.932, 16.166], [1.153, 9.235, 14.958], [8.065, 4.657, 19.424], [4.6, 5.441, 14.993], [8.369, 9.756, 19.336], [4.57, 8.785, 17.348], [6.135, 6.138, 15.664], [4.538, 10.396, 16.328], [9.83, 5.258, 17.408], [2.671, 0.707, 19.666], [1.203, 3.712, 16.025], [9.734, 2.001, 16.331], [7.271, 1.513, 14.791], [7.844, 1.712, 16.352], [5.018, 7.768, 15.92], [9.573, 4.516, 14.632], [1.225, 8.084, 16.167], [7.87, 3.495, 16.596]]}, "structure_after_r2SCAN": {"cell_angstrom": [10.5, 10.5, 30.0], "elements": "O Si Si O O Si Si O O Si O O Si O O O O O Si O O O O O O O O O Si O O Si O O O Si Si O O O Si O O O Si O O Si O O Si Si Si O Si O O O O Si O O Si Si Si O Si Si O O O O Hf Hf O Hf Hf O O O Hf Hf O O O O O O O O O O Hf O O O Hf Hf Hf O O O O O O Hf O Hf O O O O O O O O O Hf Hf Hf O O O Hf O O O Hf O O Hf Hf Hf O O Hf O O Hf O O Hf O Hf O O O Ta O O O O O O O Ta Mo O O O O Ta Mo O O Ta O O O Mo O O Mo O", "tags": "100010111110100100110000101010101110111100001000010111000110101000100110121112112212122212122221121221112221121211222221211111121211212222111122111111111111111111111111111111", "positions_angstrom": [[10.291, 0.087, 9.805], [2.773, 7.508, 5.931], [5.548, 6.995, 6.735], [3.584, 1.217, 7.676], [2.567, 1.46, 10.019], [3.217, 6.475, 8.441], [10.343, 5.041, 10.455], [2.85, 2.903, 12.149], [4.384, 10.094, 9.785], [4.607, 9.819, 11.395], [8.239, 2.536, 9.042], [2.497, 7.604, 7.53], [2.436, 1.397, 11.642], [8.548, 8.969, 5.773], [0.393, 4.509, 6.51], [10.317, 9.016, 11.968], [6.854, 7.806, 7.247], [10.115, 5.268, 8.873], [3.929, 1.064, 9.223], [4.408, 8.234, 11.772], [9.142, 8.653, 8.343], [6.147, 5.694, 5.974], [2.276, 0.732, 5.544], [8.913, 0.657, 7.31], [1.356, 4.521, 10.759], [10.33, 0.14, 5.166], [0.913, 0.985, 12.018], [8.212, 4.478, 7.217], [10.222, 0.037, 11.44], [4.796, 1.503, 5.394], [9.194, 4.02, 10.982], [2.027, 4.667, 6.463], [3.095, 6.781, 9.992], [8.752, 0.402, 11.952], [5.131, 2.088, 9.616], [0.05, 9.358, 8.764], [5.306, 3.692, 9.398], [3.522, 0.288, 12.137], [6.103, 10.264, 11.841], [1.885, 7.622, 12.066], [6.69, 4.342, 6.674], [7.545, 0.778, 5.05], [4.416, 7.71, 5.779], [2.776, 3.269, 6.054], [7.33, 0.62, 11.226], [5.593, 3.934, 7.816], [2.401, 5.958, 5.496], [9.656, 5.201, 7.325], [9.346, 6.672, 6.714], [7.18, 2.222, 11.418], [8.824, 0.057, 5.778], [2.873, 4.283, 11.284], [0.533, 7.805, 11.212], [0.846, 8.27, 9.677], [1.202, 10.078, 5.871], [2.55, 5.073, 7.952], [4.798, 6.534, 8.095], [10.152, 6.464, 11.188], [3.944, 4.261, 10.056], [6.364, 1.635, 5.807], [6.614, 4.317, 10.139], [6.475, 1.238, 7.389], [7.856, 3.308, 10.433], [3.366, 1.736, 6.16], [7.773, 1.135, 8.372], [0.888, 9.844, 7.462], [3.294, 7.069, 11.561], [8.456, 7.984, 7.039], [6.737, 3.186, 5.562], [3.438, 5.546, 12.23], [7.425, 0.194, 9.643], [1.851, 8.677, 5.278], [5.811, 3.777, 20.071], [5.832, 2.665, 23.786], [3.853, 9.024, 16.606], [9.289, 3.708, 20.079], [2.346, 8.878, 20.063], [4.081, 1.517, 24.21], [11.092, 5.079, 20.503], [8.28, 6.083, 13.764], [4.079, 10.582, 22.683], [7.584, 10.581, 22.681], [7.605, 9.719, 17.295], [5.832, 3.918, 22.204], [9.543, 2.267, 18.53], [7.584, 9.208, 24.151], [11.082, 9.207, 24.162], [9.343, 9.17, 22.2], [4.072, 2.501, 20.404], [4.08, 6.769, 24.212], [7.632, 10.323, 20.394], [5.832, 1.193, 22.396], [11.079, 5.327, 22.687], [9.331, 6.446, 22.392], [7.583, 1.516, 24.209], [2.258, 2.359, 18.675], [9.336, 8.889, 20.102], [5.831, 7.916, 23.783], [4.017, 6.345, 18.726], [2.324, 9.17, 22.2], [9.334, 3.92, 22.203], [11.078, 10.289, 20.615], [7.58, 7.779, 20.132], [7.484, 2.543, 19.953], [2.331, 1.197, 22.394], [4.078, 5.329, 22.69], [5.83, 6.443, 22.397], [2.31, 3.77, 20.149], [7.587, 5.026, 20.548], [7.583, 3.958, 24.158], [2.332, 5.084, 18.637], [9.334, 1.196, 22.391], [9.555, 10.956, 16.026], [11.02, 7.774, 20.218], [2.33, 3.918, 22.207], [4.077, 9.209, 24.151], [7.582, 6.768, 24.21], [9.334, 2.663, 23.785], [7.582, 5.33, 22.686], [7.598, 6.31, 18.692], [5.833, 9.168, 22.2], [5.822, 7.924, 18.198], [4.167, 7.847, 20.211], [7.875, 1.038, 18.585], [2.804, 7.08, 14.71], [11.052, 2.568, 20.534], [9.357, 7.739, 18.184], [9.333, 7.916, 23.782], [2.309, 7.577, 18.485], [11.077, 3.956, 24.161], [11.165, 1.164, 19.133], [3.946, 5.265, 15.078], [2.328, 7.917, 23.784], [4.052, 5.066, 20.52], [11.078, 6.764, 24.212], [11.082, 10.578, 22.685], [11.081, 1.512, 24.212], [2.329, 6.444, 22.396], [5.838, 9.042, 19.998], [5.866, 5.297, 18.746], [8.708, 8.105, 15.39], [11.149, 6.282, 18.72], [4.081, 3.958, 24.162], [2.331, 2.663, 23.789], [4.105, 10.362, 20.503], [4.18, 5.994, 16.778], [7.404, 2.045, 16.858], [5.442, 2.128, 16.414], [4.992, 3.494, 15.296], [3.83, 1.321, 16.972], [7.489, 6.012, 16.592], [11.322, 8.769, 16.347], [5.63, 10.578, 18.524], [2.342, 10.399, 18.726], [5.322, 2.677, 18.328], [9.427, 9.097, 16.691], [10.974, 4.577, 15.366], [2.431, 9.785, 14.339], [9.304, 5.183, 18.707], [5.708, 5.938, 14.287], [9.637, 10.261, 18.575], [5.806, 9.317, 16.618], [7.235, 6.646, 14.943], [5.759, 10.909, 15.599], [11.041, 5.833, 16.672], [3.912, 1.217, 18.931], [2.251, 4.184, 15.312], [10.755, 2.572, 14.746], [8.074, 2.129, 14.127], [9.121, 2.182, 15.434], [6.212, 8.302, 15.159], [10.726, 5.402, 13.933], [2.458, 8.616, 15.529], [9.238, 3.928, 16.1]]}, "run_times": ["melt and quench of 2 cells with the learned potential PET-MAD, 64 runs (174 atoms): 3,138 to 5,772 s each on 4 vCPUs (AMD EPYC, Intel Xeon).", "r²SCAN relaxation, 128 runs (174 atoms): 139 to 947 s each on 16 vCPUs (AMD EPYC, Intel Xeon).", "HSE06 single point, 4 runs (174 atoms): 534 to 1,585 s each on 16 vCPUs (AMD EPYC, Intel Xeon)."]}